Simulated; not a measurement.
{"material": "amorphous SiO₂/largely crystalline HfO₂ with an oxide layer of 50% Eu and 50% La", "family": "dipole layers between amorphous silica and largely crystalline hafnia", "design": {"dopant": "La", "codopant": "Eu", "share": 50}, "added_cations_1e14_per_cm2": {"Eu": 3.63, "La": 3.63}, "method": "Learned potentials made this structure. NEP89 quenched the two films, and PET-MAD relaxed them, and then, with every mass set to 25 u, melted the middle of the stack at 5000 K, held it at 3200 K for 4.5 ps, cooled it to 1400 K in 9 ps and then to 100 K, and relaxed it. r²SCAN in VASP at 420 eV (PAW, Γ point, dipole correction) then relaxed it for up to 12 steps, towards 0.12 eV/Å. Atoms tagged 0 stayed where the potentials put them, and those tagged 2 moved as one body. A threshold shift is the vacuum step of a blank, which is the same stack with a layer of HfO₂, less this stack's. The learned potential is poor for open 4f shells, so it melted Y in place of Eu, and only the DFT relaxation tells the two apart. There Eu is trivalent, with its 4f electrons held in the core, so their levels are left out of the gap. Our DFT code has no PAW file of Eu, Gd or Yb with 4f in the core, so VASP calculated these cells. The undoped ones are our DFT code's.", "check_against_measurements": "This method missed its check: for six elements, differences between mean shifts were 0.32 V off, where 0.25 was allowed and predicting no change gives 0.44. That supports a large change's direction, and not its size. The other quantities are unchecked. No measured shift was compared for Eu.", "limits": "There is no silicon channel, gate metal or fixed charge, and the layer was put at the interface by hand. The potentials have no explicit long-range electrostatics. PET-MAD's energies favour large dipoles more than r²SCAN's do, so it probably exaggerates differences between layers. The slab's free faces can set its gap. The melt's height is fixed by an assumed volume for each oxide, which the added thickness mostly repeats.", "note": "This is one small glass. Its step scatters from glass to glass by 0.6 to 1.2 V, depending on the layer, so only the mean of many is a prediction. A state's shares are of its weight inside VASP's PAW spheres, and another division would give other shares.", "zero_of_the_shifts": "The blank only adds HfO₂ to HfO₂, which should shift nothing, yet its vacuum step lies 0.26 ± 0.05 V from that of the stack with no layer, for an unknown cause. So the zero of these shifts is unsure by about that much, and those from the blank were mostly more negative than the measured ones.", "threshold_shift_of_all_cells_V": {"mean": -0.536, "standard_error": 0.068, "cells": 127, "mean_from_the_stack_with_no_layer": -0.275}, "r2SCAN": {"vacuum_step_hafnia_less_silica_eV": -0.782, "slab_gap_eV": 4.435, "highest_filled_state_shares": {"O": 0.91, "Si": 0.0, "Hf": 0.06, "La": 0.02, "Eu": 0.01}, "lowest_empty_state_shares": {"O": 0.14, "Si": 0.0, "Hf": 0.86, "La": 0.0, "Eu": 0.0}, "threshold_shift_V": -0.92, "largest_force_left_eV_per_angstrom": 0.25, "dopants": {"Eu": {"effective_coordination_number": 5.37, "oxygen_bond_angstrom": 2.324, "share_of_its_oxygens_on_Si": 0.5, "share_of_its_oxygens_on_Hf": 0.67}, "La": {"effective_coordination_number": 4.81, "oxygen_bond_angstrom": 2.372, "share_of_its_oxygens_on_Si": 0.35, "share_of_its_oxygens_on_Hf": 0.75}}, "Si_O_Si_bridges": 41, "oxygens_on_one_Si": 14, "O_O_bonds": 0}, "structure_from_the_learned_potentials": {"cell_angstrom": [10.5, 10.5, 29.0], "elements": "O O O O O Si Si Si Si O Si Si O O O O O O O O Si Si O O Si Si O O O O Si O O Si Si O O Si O O Si Si Si Si O Si O O O O O O Si Si O O O Si O O O O O Si O O O O O Si O O Hf O Hf Hf Hf Hf O O O O O O O O O O O Hf O O O O O O O O O O O O O O Hf Hf Hf O O O O O Hf Hf Hf O O O O O Hf Hf Hf Hf Hf Hf O Hf O Hf Hf O O O O O Hf Hf O O Hf O O O O O La Eu O Eu La La La O O O Eu O O O O Eu O O", "tags": "01101001111001001110010101100011110000111111101110000111000000000011100122111121112121122122212112121221121221212121121212212222112211112122211211111111111111111111", "positions_angstrom": [[1.5, 6.109, 8.364], [5.819, 3.907, 12.395], [3.862, 0.15, 10.963], [9.453, 1.032, 5.037], [9.851, 8.166, 12.216], [4.208, 8.184, 6.042], [9.647, 2.476, 5.832], [2.598, 1.749, 13.689], [0.62, 8.354, 11.189], [1.764, 7.546, 12.039], [7.85, 4.891, 9.214], [3.072, 6.487, 8.23], [7.533, 4.379, 7.733], [2.507, 0.758, 14.895], [8.498, 3.562, 5.418], [2.8, 2.696, 7.356], [2.095, 1.428, 9.602], [4.427, 2.644, 10.544], [6.752, 6.062, 9.642], [9.347, 2.106, 7.395], [7.524, 4.675, 6.147], [5.59, 8.549, 15.521], [7.769, 8.031, 7.476], [3.205, 4.439, 12.201], [6.704, 9.218, 7.506], [10.485, 6.623, 8.67], [5.225, 9.916, 16.369], [3.265, 4.152, 5.272], [8.193, 6.123, 5.762], [9.105, 8.671, 5.236], [4.396, 3.274, 12.042], [8.432, 1.773, 11.901], [8.944, 0.901, 9.537], [7.919, 1.859, 10.424], [9.963, 10.041, 5.548], [0.976, 9.902, 5.029], [5.645, 8.907, 6.32], [2.952, 1.328, 8.221], [6.463, 1.09, 10.245], [7.759, 4.331, 14.18], [5.629, 7.316, 9.82], [1.977, 4.599, 13.33], [2.245, 0.532, 10.955], [6.191, 4.591, 13.865], [5.701, 7.718, 11.397], [2.338, 2.895, 5.799], [1.232, 9.799, 10.848], [4.041, 6.766, 9.596], [7.072, 8.682, 14.799], [3.351, 7.867, 7.395], [0.69, 3.065, 5.667], [9.98, 10.101, 7.17], [4.397, 5.188, 5.91], [4.879, 1.121, 10.071], [5.942, 8.666, 8.917], [5.959, 6.189, 13.535], [5.934, 4.643, 5.707], [2.359, 10.478, 5.644], [3.961, 5.355, 7.478], [3.424, 9.337, 5.222], [2.252, 0.192, 7.276], [2.692, 1.472, 5.049], [4.458, 0.77, 8.484], [8.807, 7.499, 6.369], [10.143, 7.243, 7.232], [4.354, 6.725, 5.295], [0.14, 7.767, 9.777], [9.369, 5.554, 9.198], [7.836, 3.48, 10.038], [9.003, 0.622, 7.952], [7.481, 0.161, 7.522], [1.876, 3.174, 14.128], [3.967, 5.001, 23.542], [5.117, 3.25, 23.967], [8.094, 8.492, 19.857], [0.139, 10.266, 18.658], [2.843, 8.504, 19.812], [5.453, 10.175, 18.471], [10.367, 3.259, 23.971], [7.17, 3.24, 20.187], [6.696, 8.51, 18.419], [8.466, 1.098, 14.743], [2.675, 3.257, 23.918], [9.647, 1.772, 18.64], [5.437, 5.001, 22.153], [9.616, 4.726, 18.599], [9.409, 8.541, 18.258], [5.436, 8.503, 22.151], [10.363, 10.258, 23.966], [0.423, 6.974, 13.655], [7.921, 10.257, 23.917], [7.963, 8.506, 21.959], [5.438, 1.504, 22.148], [10.078, 10.499, 16.706], [2.672, 10.254, 23.914], [4.469, 1.557, 18.501], [4.427, 4.933, 18.527], [2.716, 1.509, 21.959], [1.786, 1.32, 12.308], [2.714, 8.508, 21.954], [4.052, 8.553, 18.142], [5.114, 10.253, 23.964], [5.112, 6.751, 23.966], [1.413, 8.55, 18.274], [5.45, 6.83, 18.424], [1.302, 10.259, 22.441], [2.923, 1.294, 19.792], [7.965, 5.005, 21.961], [10.363, 6.756, 23.967], [4.076, 10.131, 20.084], [7.92, 6.76, 23.917], [1.717, 5.396, 18.189], [6.556, 3.253, 22.441], [0.138, 6.724, 18.571], [1.305, 3.26, 22.443], [6.709, 10.295, 20.306], [6.718, 6.728, 20.289], [7.967, 1.509, 21.96], [9.249, 10.223, 20.144], [7.924, 3.257, 23.918], [2.894, 5.223, 19.802], [3.965, 8.502, 23.539], [9.215, 8.506, 23.545], [7.998, 5.113, 19.755], [6.551, 6.753, 22.442], [9.218, 5.006, 23.545], [2.671, 6.758, 23.91], [3.97, 1.503, 23.542], [1.512, 6.788, 20.317], [8.63, 1.567, 16.582], [6.553, 10.254, 22.441], [0.186, 8.508, 22.155], [2.128, 3.243, 20.043], [1.795, 1.015, 18.135], [1.517, 10.256, 20.33], [4.061, 6.893, 20.041], [9.219, 1.508, 23.546], [8.007, 1.37, 19.81], [0.188, 1.512, 22.155], [2.716, 5.003, 21.957], [1.3, 6.757, 22.438], [9.244, 6.778, 20.064], [7.201, 0.812, 17.997], [0.186, 5.007, 22.152], [2.365, 5.975, 14.105], [0.445, 4.924, 12.909], [2.616, 9.402, 16.143], [8.484, 5.006, 16.267], [9.886, 3.188, 15.998], [7.523, 7.618, 12.968], [0.848, 3.267, 17.754], [5.316, 3.317, 17.141], [9.467, 2.727, 13.554], [5.188, 4.105, 15.007], [4.338, 8.458, 14.42], [9.027, 6.824, 14.305], [3.976, 7.074, 12.821], [9.974, 6.569, 16.696], [0.794, 8.393, 14.962], [4.075, 2.119, 13.135], [5.536, 7.18, 16.399], [9.256, 8.555, 15.975], [7.043, 5.526, 18.006], [7.444, 3.167, 16.838]]}, "structure_after_r2SCAN": {"cell_angstrom": [10.5, 10.5, 29.0], "elements": "O O O O O Si Si Si Si O Si Si O O O O O O O O Si Si O O Si Si O O O O Si O O Si Si O O Si O O Si Si Si Si O Si O O O O O O Si Si O O O Si O O O O O Si O O O O O Si O O Hf O Hf Hf Hf Hf O O O O O O O O O O O Hf O O O O O O O O O O O O O O Hf Hf Hf O O O O O Hf Hf Hf O O O O O Hf Hf Hf Hf Hf Hf O Hf O Hf Hf O O O O O Hf Hf O O Hf O O O O O La Eu O Eu La La La O O O Eu O O O O Eu O O", "tags": "01101001111001001110010101100011110000111111101110000111000000000011100122111121112121122122212112121221121221212121121212212222112211112122211211111111111111111111", "positions_angstrom": [[1.5, 6.109, 8.364], [6.003, 3.921, 12.306], [3.95, 0.2, 10.974], [9.453, 1.032, 5.037], [10.029, 8.161, 12.245], [4.208, 8.184, 6.042], [9.647, 2.476, 5.832], [2.823, 1.748, 13.693], [0.778, 8.32, 11.2], [1.906, 7.462, 12.012], [7.864, 4.895, 9.215], [3.072, 6.487, 8.23], [7.533, 4.379, 7.733], [2.776, 0.724, 14.87], [8.498, 3.562, 5.418], [2.8, 2.696, 7.356], [2.125, 1.428, 9.619], [4.499, 2.7, 10.493], [6.751, 6.051, 9.62], [9.347, 2.106, 7.395], [7.524, 4.675, 6.147], [5.81, 8.537, 15.576], [7.769, 8.031, 7.476], [3.385, 4.469, 12.252], [6.704, 9.218, 7.506], [10.501, 6.654, 8.683], [5.447, 9.904, 16.418], [3.265, 4.152, 5.272], [8.193, 6.123, 5.762], [9.105, 8.671, 5.236], [4.562, 3.304, 12.007], [8.538, 1.737, 11.904], [8.975, 0.885, 9.534], [7.983, 1.867, 10.442], [9.963, 10.041, 5.548], [0.976, 9.902, 5.029], [5.645, 8.907, 6.32], [2.952, 1.328, 8.221], [6.52, 1.113, 10.242], [8.018, 4.261, 14.068], [5.646, 7.316, 9.81], [2.158, 4.582, 13.391], [2.337, 0.561, 10.987], [6.453, 4.566, 13.776], [5.76, 7.743, 11.367], [2.338, 2.895, 5.799], [1.37, 9.791, 10.94], [4.061, 6.772, 9.577], [7.28, 8.708, 14.85], [3.351, 7.867, 7.395], [0.69, 3.065, 5.667], [9.98, 10.101, 7.17], [4.397, 5.188, 5.91], [4.939, 1.162, 10.05], [5.943, 8.668, 8.901], [6.237, 6.17, 13.489], [5.934, 4.643, 5.707], [2.359, 10.478, 5.644], [3.961, 5.355, 7.478], [3.424, 9.337, 5.222], [2.252, 0.192, 7.276], [2.692, 1.472, 5.049], [4.458, 0.77, 8.484], [8.807, 7.499, 6.369], [10.143, 7.243, 7.232], [4.354, 6.725, 5.295], [0.228, 7.809, 9.773], [9.363, 5.609, 9.214], [7.918, 3.481, 10.034], [9.003, 0.622, 7.952], [7.481, 0.161, 7.522], [2.138, 3.166, 14.205], [4.273, 5.002, 23.54], [5.423, 3.251, 23.965], [8.369, 8.498, 19.867], [0.417, 10.27, 18.708], [3.118, 8.498, 19.824], [5.724, 10.164, 18.495], [10.673, 3.261, 23.969], [7.467, 3.237, 20.204], [6.959, 8.505, 18.449], [8.762, 0.99, 14.819], [2.981, 3.259, 23.916], [9.901, 1.778, 18.663], [5.744, 5.002, 22.151], [9.876, 4.733, 18.608], [9.69, 8.562, 18.299], [5.742, 8.504, 22.149], [10.67, 10.26, 23.964], [0.595, 6.947, 13.683], [8.228, 10.258, 23.914], [8.27, 8.508, 21.957], [5.744, 1.505, 22.146], [10.414, 10.535, 16.758], [2.978, 10.256, 23.912], [4.777, 1.565, 18.535], [4.68, 4.938, 18.533], [3.022, 1.511, 21.956], [1.915, 1.374, 12.342], [3.02, 8.509, 21.952], [4.321, 8.53, 18.172], [5.42, 10.254, 23.961], [5.418, 6.752, 23.964], [1.678, 8.554, 18.296], [5.718, 6.82, 18.468], [1.608, 10.26, 22.438], [3.217, 1.301, 19.8], [8.271, 5.006, 21.959], [10.669, 6.757, 23.965], [4.346, 10.125, 20.077], [8.226, 6.761, 23.915], [1.973, 5.389, 18.209], [6.862, 3.255, 22.439], [0.402, 6.722, 18.58], [1.612, 3.261, 22.441], [6.982, 10.295, 20.318], [6.994, 6.724, 20.298], [8.273, 1.51, 21.958], [9.514, 10.233, 20.166], [8.23, 3.258, 23.916], [3.157, 5.222, 19.806], [4.271, 8.504, 23.537], [9.521, 8.507, 23.542], [8.267, 5.112, 19.76], [6.858, 6.754, 22.44], [9.524, 5.007, 23.543], [2.977, 6.759, 23.908], [4.276, 1.504, 23.54], [1.782, 6.791, 20.32], [8.907, 1.567, 16.634], [6.859, 10.256, 22.439], [0.492, 8.509, 22.152], [2.401, 3.244, 20.054], [2.08, 1.031, 18.17], [1.802, 10.259, 20.34], [4.325, 6.884, 20.056], [9.525, 1.51, 23.544], [8.27, 1.358, 19.828], [0.494, 1.513, 22.153], [3.022, 5.004, 21.954], [1.607, 6.758, 22.436], [9.501, 6.782, 20.053], [7.5, 0.769, 18.012], [0.492, 5.008, 22.15], [2.5, 5.948, 14.198], [0.628, 4.868, 12.944], [2.815, 9.4, 16.184], [8.708, 5.039, 16.212], [10.12, 3.165, 15.989], [7.703, 7.74, 12.933], [1.091, 3.266, 17.778], [5.534, 3.328, 17.121], [9.686, 2.617, 13.553], [5.478, 4.078, 14.945], [4.55, 8.421, 14.491], [9.215, 6.807, 14.303], [4.151, 7.02, 12.867], [10.262, 6.603, 16.699], [1.024, 8.397, 14.918], [4.272, 2.116, 13.074], [5.816, 7.162, 16.444], [9.47, 8.635, 15.986], [7.285, 5.488, 18.036], [7.66, 3.126, 16.78]]}, "run_times": ["melt and quench of 2 cells with the learned potential PET-MAD, 64 runs (164 atoms): 2,066 to 4,894 s each on 4 vCPUs (AMD EPYC, Intel Xeon).", "r²SCAN relaxation in VASP, 127 runs (164 atoms): 2,316 to 6,812 s each on 16 vCPUs (AMD EPYC, Intel Xeon).", "HSE06 single point in VASP, 4 runs (164 atoms): 1,960 to 2,099 s each on 16 vCPUs (AMD EPYC)."]}